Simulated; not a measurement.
{"formula": "TaCo4Rh", "space_group": "F-43m", "property": "relaxed structure and formation energy", "method": {"name": "r²SCAN", "program": "dft", "known_error": "On magnetic metals in our tests, it missed measured formation enthalpies by 0.08 eV per atom and volumes by 2% on average. Its competing phases and elements may have used any of our builds. Put on one zero, their energies agreed within 0.13 meV per atom in nine of ten, but about one magnetic run in fifty ended in another state."}, "notes": ["A learned potential took the relaxation's first steps, and DFT finished it. No distortion of lower symmetry was looked for, except any that an order of spins or orbitals brings, so the crystal may be unstable against one.", "The values with spin–orbit coupling rest on a further run, with no atom moved and the spins started along c. All the others leave it out.", "The hull is built from a list of measured and predicted phases of these elements, in the same method. Most of those were relaxed by a learned potential and then loosely by DFT, which in a few left the potential's cell as it was.", "In our tests the cohesive energies of 22 transition metals missed by 0.4 eV per atom on average, and a compound carries its elements' errors in proportion.", "The states at the Fermi level are averaged over about 0.1 eV.", "The formation energy is relative to bcc Ta, ferromagnetic fcc Co (lower in r²SCAN than its usual form) and fcc Rh.", "Our list of phases has no other structure of this formula, so none was compared.", "r²SCAN puts the magnetic metals Cr, Fe and Co too low in energy beside many of their compounds, so one that has been made can seem unstable, most of all where that element is among its competing phases. In our tests, the formation energies of CoSb, Co₂P, Zr₂Co, HfCo₂, FeGe, FeSi and Cr₃Si lay about 0.1 to 0.2 eV per atom above measured ones, but those of Pt's alloys with Cr or Fe (CrPt₃, FePt, FePt₃ and Fe₃Pt) lay about as far below.", "r²SCAN can give a metal moments that are too large, or that the real one lacks, and can choose the wrong order."], "values": {"formation_energy_eV_per_atom": -0.169, "energy_above_hull_meV_per_atom": 24, "cohesive_energy_eV_per_atom": 5.55, "band_gap_eV": 0.0, "states_at_fermi_level_per_eV_per_atom": 1.08, "unenhanced_sommerfeld_coefficient_mJ_per_K2_per_mol_of_atoms": 2.54, "density_g_per_cm3": 11.68, "volume_Å3_per_atom": 12.31, "magnetic_order": "ferromagnetic", "kind_of_order_is_decided_in_this_method": true, "net_moment_μB_per_formula_unit": 7.21, "formation_energy_with_spin_orbit_eV_per_atom": -0.169, "band_gap_with_spin_orbit_eV": 0.0, "states_at_fermi_level_with_spin_orbit_per_eV_per_atom": 1.01, "dimensions_of_bonding": 3, "is_polar": false, "nearest_neighbours_Å": {"Co–Co": 2.35, "Co–Rh": 2.76, "Ta–Co": 2.76}, "neighbours": {"Ta": "12 Co at 2.76 Å and 4 Rh at 2.88 Å", "Co": "6 Co (3 at 2.35 and 3 at 2.36 Å), 3 Rh at 2.76 Å and 3 Ta at 2.76 Å [icosahedron]", "Rh": "12 Co at 2.76 Å and 4 Ta at 2.88 Å"}, "lowest_mixture_of_other_formulas": [{"formula": "Co", "share_of_atoms": 0.583}, {"formula": "TaRh2", "space_group": "I4_1/amd", "share_of_atoms": 0.25, "formation_energy_eV_per_atom": -0.633, "structure_is_from": "our own calculations"}, {"formula": "TaCo", "space_group": "Pm-3m", "share_of_atoms": 0.167, "formation_energy_eV_per_atom": -0.207, "structure_is_from": "the Materials Project"}], "energy_above_that_mixture_meV_per_atom": 24}, "structure": {"cell": {"a": 6.66}, "sites": [["Ta", "4a", 0, 0, 0], ["Co", "16e", 0.6249, 0.6249, 0.6249], ["Rh", "4c", 0.25, 0.25, 0.25]], "relaxed_in": "r²SCAN", "before_relaxation": {"source": "a calculated one from the Alexandria database", "space_group": "F-43m", "cell": {"a": 6.683}, "sites": [["Ta", "4a", 0, 0, 0], ["Co", "16e", 0.6245, 0.6245, 0.6245], ["Rh", "4c", 0.25, 0.25, 0.25]]}}, "run_times": {"relaxation_and_ground_state": ["The learned potential PET-OMat, first guess at the structure, which DFT may not use (6 atoms): 9 s on 4 vCPUs (Intel Xeon).", "r²SCAN single point (6 atoms, 5×5×5 k-mesh, spin-polarised): 9 s on 4 vCPUs (AMD EPYC).", "r²SCAN relaxation (6 atoms, 8×8×8 k-mesh, spin-polarised, 4 steps): 8 s on 4 vCPUs (AMD EPYC).", "r²SCAN relaxation, 3 runs (spin-polarised): from 22 s to 31 s (both of those: 12 atoms, 256 k-points, 7 steps) on 16 vCPUs, summing to 82 s.", "r²SCAN single point, 11 runs: from 5 s (6 atoms, 432 k-points, spin-polarised, light settings) to 34 s (12 atoms, 216 k-points, spin-polarised, light settings) on 4 vCPUs (AMD EPYC), summing to 2.9 min.", "r²SCAN single point (12 atoms, 784 k-points, spin-polarised): 19 s on 16 vCPUs (Intel Xeon).", "r²SCAN single point with band energies (6 atoms, 11×11×11 k-mesh, bands at 108 k-points, spin-polarised): 17 s on 4 vCPUs (AMD EPYC).", "r²SCAN single point with density of states (6 atoms, 6×6×6 k-mesh, 12×12×12 k-mesh for the density of states, spin-polarised): 10 s on 4 vCPUs (AMD EPYC).", "r²SCAN+SOC single point with density of states (6 atoms, 6×6×6 k-mesh, 12×12×12 k-mesh for the density of states): 46 s on 16 vCPUs (Intel Xeon).", "Together these used 54 vCPU-minutes."]}}